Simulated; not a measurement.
{"formula": "AgGeSiP3", "space_group": "Cm", "property": "point defect", "of": {"defect": "Sb on Ge's site"}, "method": {"name": "HSE06 supercell at one k-point, with the atoms held where r²SCAN left them after a search in PBEsol, and corrected for its size", "program": "VASP 6.6.1, with our DFT code for the band gap and the permittivities, our DFT code for the step to the valence-band top, and pydefect 0.10.1 for the correction", "known_error": "Twenty donors' levels were 0.13 eV from measured ones on average, but the eight deeper than 0.1 eV were 0.3 off and the worst 1.2; those tests had no host whose gap r²SCAN closes. Any check of this hybrid's levels against measurement, here or in the notes, used r²SCAN's step from the supercell's highest filled level to the valence-band top. None was repeated with the hybrid's own step, which is used here. That step is calculated in our DFT code, and is taken to be the same in VASP. At its one k-point the perfect supercell has relaxed to a structure that differs by 0.06 Å (root mean square) from the crystal's own cell. The band edges are that cell's, and the supercell's may differ, so the levels' places in the gap are less sure."}, "notes": ["Charges from +1 to −1 were calculated, in a supercell of 54 atoms whose images lie 11.3 Å apart. There, at one mean-value k-point, away from Γ, VASP relaxed twelve defect structures with PBEsol, and then, with r²SCAN, the best at each charge that the defect held. A relaxation stops, often at its first step in the second functional, once it is predicted to gain under 4 meV more in the first or 8 meV in the second, and that gain is counted. One that runs out of steps may have up to 50 meV left. The size correction (after Kumagai and Oba) uses a static permittivity of 12.0 to 12.7 by axis, from our DFT code's perturbation theory with r²SCAN. That functional gives this crystal next to no gap, so the permittivity is a rough one, from a coarse k-mesh that avoids the points of high symmetry, and with the response to a field in HSE06.", "A shallow level's depth isn't the hybrid's own, since the model takes its mass and permittivity from the study in r²SCAN."], "caution": "Some of these results are doubtful; see the notes after them.", "values": {"host_band_gap_eV": 0.31, "stable_charges": [0, -1], "transition_levels": [{"charges": "0/-1", "above_valence_band_eV": 0.04, "below_conduction_band_eV": 0.27, "kind": "shallow acceptor"}]}, "structure": {"cell": {"a": 12.743, "b": 3.753, "c": 5.608, "beta": 115.89}, "sites": [["Ag", "2a", 0, 0, 0], ["Ge", "2a", 0.3336, 0, 0.3368], ["Si", "2a", 0.6635, 0, 0.665], ["P", "2a", 0.1735, 0, 0.9139], ["P", "2a", 0.5033, 0, 0.2928], ["P", "2a", 0.8218, 0, 0.5803]], "relaxed_in": "r²SCAN", "starting_structure": "a calculated one from the Open Quantum Materials Database"}, "ground_state": {"method": "r²SCAN", "program": "our DFT code", "energy_above_hull_meV_per_atom": 22, "magnetic_order": "none"}, "notes_on_the_results": {"notes": ["VASP then ran HSE06 on four of the defect's structures and on the perfect cell, with the atoms held. Those are the states that were stable in r²SCAN or might become so, and the hybrid hasn't tested any other charge. The valence-band top is the perfect cell's highest level, moved by HSE06's own step from its k-point to the true top, and the gap of 0.3 eV is HSE06's by our DFT code. The step from the perfect cell's highest filled level to the valence-band top is 0.51 eV, by two HSE06 runs in our DFT code on r²SCAN's structures: the perfect supercell at its one k-point, and the crystal's own cell on a k-mesh. Having only one k-point shifts that level, usually downwards through the exact exchange, and counting the step from it cancels that error.", "As the Fermi level rises through the gap, the defect's charge goes from 0 to −1. (0/−1) is shallow: no deeper state of its hole was found, and a hydrogen-like model with a calculated band mass of 0.51 free-electron masses binds it by roughly 0.045 eV. No positive state was found to be stable in the gap (though +1 misses by only 0.05 eV).", "Counting from the valence-band top, the study from r²SCAN's energies, in the same gap, has (0/−1) shallow, about 0.045 eV from the valence-band top by a hydrogen-like model.", "At a charge of −1, it has 4 P at 2.58 to 2.68 Å, where Ge had 4 P at 2.28 to 2.36 Å, and lies 0.7 Å off the site, and one P atom has moved 0.9 Å away from the defect's site.", "With so narrow a gap in r²SCAN the bands are far from parabolic, so the band mass is rough, and so is a shallow level's depth. Only the nearest neighbours are listed, so longer bonds may be left out.", "The remaining notes are on the crystal's structure and ground state.", "The ground state's bands, in r²SCAN, touch or overlap only slightly, and that functional can close a real gap."]}, "run_times": {"this_property": ["Our DFT code, r²SCAN single point (6 atoms, 72 k-points): 7 s on 4 vCPUs (Intel Xeon Platinum 8375C).", "Our DFT code, HSE06 single point with band energies, 2 runs (6 atoms, 135 k-points): 49 s (bands at 5 k-points) and 71 s (bands at 4 k-points) on 16 vCPUs (AMD EPYC).", "Our DFT code, r²SCAN single point with band energies (6 atoms, 144 k-points, bands at 4 k-points): 8 s on 4 vCPUs (Intel Xeon 6975P-C).", "Our DFT code, r²SCAN DFPT permittivity and Born charges with their ground state (6 atoms, 72 k-points): 14 s on one H100 GPU.", "Our DFT code, HSE06 DFPT permittivity and Born charges with their ground state (6 atoms, 72 k-points): 8.4 min on 16 vCPUs (Intel Xeon 6975P-C).", "Our DFT code, r²SCAN DFPT Γ-point phonons with their ground state (6 atoms, 72 k-points): 19 min on 4 vCPUs (Intel Xeon Platinum 8259CL).", "pydefect, finite-size charge corrections, 13 runs: 2 to 4 s each on 4 vCPUs (AMD EPYC), summing to 37 s.", "Our DFT code, HSE06 single point of the perfect supercell for the step to the valence-band top (54 atoms, 1 k-point): 27 s on 16 vCPUs (Intel Xeon).", "Our DFT code, HSE06 single point with band edges for the step to the valence-band top (6 atoms, 175 k-points): 27 s on 16 vCPUs (Intel Xeon).", "Its runs, timed or not, include those on the perfect crystal, and the semilocal search for the defect's structures."]}}